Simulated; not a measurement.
{"formula": "W2OsB2", "space_group": "Pnnm", "property": "Mössbauer parameters", "of": {"nucleus": "189Os"}, "method": {"name": "r²SCAN", "program": "dft", "known_error": "These runs use's own PAW data, which differ from the ground state's."}, "notes": ["The parameters are for atoms at rest. Velocities are for the γ ray of 36.2 keV. The coupling is eQVzz, for the ground level's tabulated quadrupole moment Q of +860 mb (Stone, IAEA, INDC(NDS)-0833, 2021).", "The isomer shift is against a source of ¹⁸⁹Ir, from the density at the nucleus by a straight line that is fitted to the measured shifts of 5 sites. So few sites, none of them in an alloy, make the known error itself unsure, and three of them are complex ions, which we calculated in salts of our own choice. We haven't compared this nucleus's calculated couplings with measured ones.", "Spin–orbit coupling is left out, which can move the gradients at and beside W and Os. In our tests it moved some heavy elements' by next to nothing, and Bi's in Bi₂Se₃ by over half."], "caution": "The crystal's structure or ground state is in some doubt; see the notes after the results.", "values": {"sites": {"Os": {"isomer_shift_mm_per_s": 0.0, "quadrupole_coupling_mm_per_s": 12.98, "Vzz_1e21_V_per_m2": 18.2, "asymmetry": 0.58, "Vzz_axis": "along c"}}}, "structure": {"cell": {"a": 7.547, "b": 9.638, "c": 3.068}, "sites": [["W", "4g", 0.0736, 0.1397, 0], ["W", "4g", 0.308, 0.8685, 0], ["Os", "4g", 0.1185, 0.6065, 0], ["B", "4g", 0.3767, 0.2674, 0], ["B", "4g", 0.3848, 0.4605, 0]], "relaxed_in": "r²SCAN", "starting_structure": "a calculated one from the Materials Project"}, "ground_state": {"method": "r²SCAN", "program": "dft", "energy_above_hull_meV_per_atom": 35, "magnetic_order": "none"}, "notes_on_the_results": {"notes": ["By Löwdin's projections in the DFT code, Os's d orbitals hold 6.91 electrons, and dxy + dx²−y² − (dxz + dyz)/2 − dz² is +0.07, with z along the axis of Vzz. These counts move charge from anions to cations, so they compare only between sites with like neighbours, and to about 0.03 electron. A positive imbalance makes Vzz more positive, but uneven p orbitals, which aren't counted, often outweigh it.", "The remaining notes are on the crystal's structure and ground state.", "Learned potentials relaxed some other structures of this formula and put them higher, and DFT didn't calculate them, so one may still be lower."]}, "run_times": {"this_property": ["r²SCAN single point with electric field gradients (20 atoms, 840 k-points): 3.5 min on 4 vCPUs (Intel Xeon).", "r²SCAN single point with electric field gradients on a coarser k-mesh as a check (20 atoms, 400 k-points): 71 s on 4 vCPUs (Intel Xeon).", "r²SCAN single point (20 atoms, 400 k-points): 19 s on 16 vCPUs (AMD EPYC).", "Together these used 24 vCPU-minutes."]}}